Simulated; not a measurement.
{"formula": "CdSiO3", "space_group": "P2_1/c", "property": "relaxed structure and ground state", "method": {"name": "LAK", "program": "VASP 6.6.1", "in_general": "The crystal is relaxed with density functional theory in VASP, a plane-wave PAW code, using LAK, a meta-GGA functional, with spin. DFT starts from a learned potential's guess (PET-MAD or PET-OMat) where that lies near the starting structure, and from the starting structure too where the guess goes far. A few collinear magnetic orders are tried wherever a moment survives, and the relaxation keeps the starting symmetry unless such an order lowers it. All this is at 0 K, for perfectly ordered crystals, without zero-point energy, spin–orbit coupling, a Hubbard U or long-range dispersion forces. VASP gives the energies, forces and stresses, and our own optimiser moves the atoms and the cell, with the stress corrected for the finite cutoff."}, "values": {"volume_Å3_per_atom": 12.99, "density_g_per_cm3": 4.82, "formation_energy_eV_per_atom": -2.428, "band_gap_eV": 3.33, "least_direct_gap_eV": 3.39, "magnetic_order": "none"}, "structure": {"cell": {"a": 7.022, "b": 7.313, "c": 15.226, "beta": 94.84}, "sites": [["Cd", "4e", 0.0141, 0.1218, 0.2481], ["Cd", "4e", 0.2531, 0.6289, 0.5979], ["Cd", "4e", 0.2555, 0.1203, 0.6021], ["Si", "4e", 0.2379, 0.1631, 0.9092], ["Si", "4e", 0.2399, 0.589, 0.9094], ["Si", "4e", 0.4516, 0.6228, 0.3017], ["O", "4e", 0.0416, 0.1258, 0.8472], ["O", "4e", 0.0428, 0.6303, 0.8494], ["O", "4e", 0.2286, 0.1219, 0.0115], ["O", "4e", 0.2354, 0.6269, 0.013], ["O", "4e", 0.2965, 0.1237, 0.3978], ["O", "4e", 0.3051, 0.6231, 0.2145], ["O", "4e", 0.3206, 0.1239, 0.203], ["O", "4e", 0.4131, 0.699, 0.8658], ["O", "4e", 0.4126, 0.0553, 0.8651]], "relaxed_in": "LAK", "starting_structure": "a measured one from the Crystallography Open Database", "before_relaxation": {"space_group": "P2_1/c", "cell": {"a": 6.946, "b": 7.256, "c": 15.07, "beta": 94.79}, "sites": [["Cd", "4e", 0.0123, 0.1239, 0.2485], ["Cd", "4e", 0.2496, 0.6279, 0.5987], ["Cd", "4e", 0.2537, 0.1199, 0.6015], ["Si", "4e", 0.2385, 0.1612, 0.9101], ["Si", "4e", 0.2394, 0.5902, 0.9106], ["Si", "4e", 0.4539, 0.6233, 0.3014], ["O", "4e", 0.0431, 0.1232, 0.8463], ["O", "4e", 0.0428, 0.6305, 0.8491], ["O", "4e", 0.2259, 0.1201, 0.0132], ["O", "4e", 0.2314, 0.6289, 0.0148], ["O", "4e", 0.2977, 0.1239, 0.4004], ["O", "4e", 0.3046, 0.6241, 0.2141], ["O", "4e", 0.3173, 0.1255, 0.2045], ["O", "4e", 0.4158, 0.6982, 0.8667], ["O", "4e", 0.4167, 0.0551, 0.8659]]}}, "measured": ["Measured at an unlisted temperature: a = 6.946 Å, b = 7.256 Å, c = 15.070 Å and β = 94.79° (Weil, Acta Crystallographica E, 2005; COD 2206022). The relaxed volume is 2.9% larger. In the measured cell, the relaxed fractional coordinates put every atom within 0.05 Å of its measured place."], "notes_on_the_results": {"notes": ["Relaxed CdSiO₃: space group P2_1/c, 60 atoms in the primitive cell, 12.99 Å³ per atom, 4.82 g/cm³", "Neighbours: Cd1 has 7 O (6 at 2.31 to 2.40 and 1 at 2.89 Å). Cd2 and Cd3 have 6 O at 2.20 to 2.54 Å [CdO₆ octahedron, uneven bonds, angles 63 to 109°]. Si1, Si2 and Si3 have 4 O at 1.59 to 1.66 Å [SiO₄ tetrahedron, angles 102 to 122°]. O1, O2, O6 and O7 have 1 Si at 1.61 to 1.63 Å and 3 Cd at 2.28 to 2.54 Å. O3 and O4 have 1 Si at 1.59 to 1.60 Å and 2 Cd at 2.20 to 2.33 Å. O5 has 2 Si at 1.62 and 1.63 Å (147° apart) and 1 Cd at 2.89 Å. O8 and O9 have 2 Si at 1.64 to 1.66 Å (141° apart) and 1 Cd at 2.41 to 2.43 Å. The shortest Cd–Si distance is 3.07 Å, Si–Si 3.12 Å and Cd–Cd 3.46 Å.", "Formation energy: −2.428 eV per atom, from hcp Cd (space group P6_3/mmc), Si (space group Fd-3m) and O₂ molecules.", "Magnetism: no moments survive from a start with parallel spins.", "Band gap (LAK): 3.33 eV, indirect, from a point near k = (0.46, 0, 0.34) to Γ. The least direct gap is 3.39 eV, at Γ. Here k is in the reciprocal axes of the conventional cell."]}, "run_times": {"this_calculation": ["The learned potential PET-MAD, first guess at the structure, which DFT may not use (60 atoms): 13 s on 4 vCPUs (Intel Xeon).", "VASP, LAK single point, 2 runs (60 atoms): 20 min (24 k-points) and 31 min (8 k-points, spin-polarised, light settings) on 16 vCPUs.", "The learned potential PET-OMat, finite-difference Hessian to precondition DFT's relaxation (60 atoms): 17 s on 4 vCPUs (Intel Xeon).", "VASP, LAK relaxation (60 atoms, 8 k-points, 5 steps): 36 min on 16 vCPUs (Intel Xeon).", "VASP, LAK single point with band energies (60 atoms, 18 k-points, bands at 81 k-points): 2.1 h on 16 vCPUs (AMD EPYC).", "Together these used 57 vCPU-hours."]}}